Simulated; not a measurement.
{"formula": "La4CoPt3", "space_group": "Pmm2", "property": "relaxed structure and formation energy", "method": {"name": "r²SCAN", "program": "our DFT code", "known_error": "On magnetic metals in our tests, it missed measured formation enthalpies by 0.08 eV per atom and volumes by 2% on average. Its competing phases and elements may have used any of our builds. Put on one zero, their energies agreed within 0.13 meV per atom in nine of ten, but about one magnetic run in fifty ended in another state."}, "notes": ["The values with spin–orbit coupling rest on a further run, with no atom moved and the spins started along c. All the others leave it out. In our tests on six compounds, our DFT code and VASP differed by 0.01 eV per atom on average in the coupling's effect on the formation energy.", "The hull is built from a list of measured and predicted phases of these elements, in the same method. Most of those were relaxed by a learned potential and then loosely by DFT, which in a few left the potential's cell as it was.", "In our tests the cohesive energies of 22 transition metals missed by 0.4 eV per atom on average, and a compound carries its elements' errors in proportion.", "The states at the Fermi level are averaged over about 0.1 eV.", "A label such as La1 counts that element's sites, in the structure's order.", "The formation energy is relative to double hcp La, ferromagnetic fcc Co (lower in r²SCAN than its usual form) and fcc Pt.", "Our list of phases has no other structure of this formula, so none was compared.", "r²SCAN puts the magnetic metals Cr, Fe and Co too low in energy beside many of their compounds, so one that has been made can seem unstable, most of all where that element is among its competing phases. In our tests, the formation energies of CoSb, Co₂P, Zr₂Co, HfCo₂, FeGe, FeSi and Cr₃Si lay about 0.1 to 0.2 eV per atom above measured ones, but those of Pt's alloys with Cr or Fe (CrPt₃, FePt, FePt₃ and Fe₃Pt) lay about as far below.", "r²SCAN can give a metal moments that are too large, or that the real one lacks, and can choose the wrong order."], "values": {"formation_energy_eV_per_atom": -0.91, "energy_above_hull_meV_per_atom": 75, "cohesive_energy_eV_per_atom": 5.6, "band_gap_eV": 0.0, "states_at_fermi_level_per_eV_per_atom": 0.67, "unenhanced_sommerfeld_coefficient_mJ_per_K2_per_mol_of_atoms": 1.58, "density_g_per_cm3": 10.06, "volume_Å3_per_atom": 24.74, "magnetic_order": "antiferromagnetic", "kind_of_order_is_decided_in_this_method": true, "net_moment_μB_per_formula_unit": 0.0, "formation_energy_with_spin_orbit_eV_per_atom": -0.883, "band_gap_with_spin_orbit_eV": 0.0, "states_at_fermi_level_with_spin_orbit_per_eV_per_atom": 0.67, "dimensions_of_bonding": 3, "is_polar": true, "nearest_neighbours_Å": {"Co–Pt": 2.94, "La–Co": 2.94, "Pt–Pt": 3.0, "La–Pt": 3.04}, "neighbours": {"La1": "3 Pt (1 at 3.04 and 2 at 3.12 Å), 4 Co at 3.06 Å and 8 La (2 at 3.72, 4 at 3.85 and 2 at 3.96 Å)", "La2": "5 Pt at 3.06 Å, 2 Co at 3.12 Å and 8 La (2 at 3.72, 2 at 3.96 and 4 at 3.97 Å)", "La3": "7 Pt (4 at 3.05, 1 at 3.13 and 2 at 3.15 Å) and 8 La (2 at 3.83, 2 at 3.96 and 4 at 3.97 Å)", "La4": "1 Co at 2.94 Å, 6 Pt (4 at 3.08 and 2 at 3.28 Å) and 8 La (2 at 3.83, 4 at 3.85 and 2 at 3.96 Å)", "Pt1 and Pt2": "2 Pt at 3.00 Å and 7 La at 3.04 to 3.28 Å", "Pt3": "2 Co at 2.94 Å and 7 La (4 at 3.06, 2 at 3.12 and 1 at 3.13 Å)", "Co": "7 La (1 at 2.94, 4 at 3.06 and 2 at 3.12 Å) and 2 Pt at 2.94 Å"}, "shortest_distances_of_other_pairs_Å": {"Co–Co": 3.96}, "lowest_mixture_of_other_formulas": [{"formula": "La4Pt3", "space_group": "R-3c", "share_of_atoms": 0.875, "formation_energy_eV_per_atom": -1.126, "structure_is_from": "Alexandria"}, {"formula": "Co", "share_of_atoms": 0.125}], "energy_above_that_mixture_meV_per_atom": 75}, "structure": {"cell": {"a": 3.962, "b": 4.532, "c": 11.023}, "sites": [["La", "1a", 0, 0, 0], ["La", "1b", 0, 0.5, 0.2676], ["La", "1c", 0.5, 0, 0.5023], ["La", "1d", 0.5, 0.5, 0.7825], ["Pt", "1a", 0, 0, 0.7241], ["Pt", "1b", 0, 0.5, 0.5456], ["Pt", "1c", 0.5, 0, 0.2186], ["Co", "1d", 0.5, 0.5, 0.0489]], "relaxed_in": "r²SCAN", "before_relaxation": {"source": "a guess, made by putting other elements into a known structure and scaling its cell", "space_group": "Pmm2", "cell": {"a": 3.977, "b": 4.438, "c": 11.074}, "sites": [["La", "1a", 0, 0, 0], ["La", "1b", 0, 0.5, 0.2702], ["La", "1c", 0.5, 0, 0.5032], ["La", "1d", 0.5, 0.5, 0.7744], ["Pt", "1a", 0, 0, 0.7063], ["Pt", "1b", 0, 0.5, 0.5647], ["Pt", "1c", 0.5, 0, 0.222], ["Co", "1d", 0.5, 0.5, 0.0533]]}}, "notes_on_the_results": {"notes": ["DFT reaches this structure both by itself and after a learned potential has taken the relaxation's first steps. No distortion of lower symmetry was looked for, except any that an order of spins or orbitals brings, so the crystal may be unstable against one."]}, "run_times": {"relaxation_and_ground_state": ["The learned potential PET-OMat, first guess at the structure, which DFT may not use (8 atoms): 13 s on 4 vCPUs (AMD EPYC).", "Our DFT code, r²SCAN single point, 7 runs (8 atoms): from 16 s (168 k-points, light settings) to 43 s (192 k-points, spin-polarised, light settings) on 4 vCPUs (AMD EPYC), summing to 4.0 min.", "Our DFT code, r²SCAN single point, 11 runs (spin-polarised): from 26 s (16 atoms, 84 k-points, light settings) to 3.1 min (32 atoms, 120 k-points) on 16 vCPUs (AMD EPYC), summing to 9.6 min.", "Our DFT code, r²SCAN relaxation, 5 runs (spin-polarised): from 24 s (8 atoms, 80 k-points, 6 steps) to 3.8 min (32 atoms, 50 k-points, 6 steps) on 16 vCPUs (AMD EPYC), summing to 7.3 min.", "Our DFT code, r²SCAN single point with band energies (32 atoms, 120 k-points, bands at 77 k-points, spin-polarised): 6.3 min on 16 vCPUs (AMD EPYC).", "Our DFT code, r²SCAN single point with density of states (32 atoms, 40 k-points, 320-point k-mesh for the density of states, spin-polarised): 3.6 min on 16 vCPUs (AMD EPYC).", "Our DFT code, r²SCAN+SOC single point with density of states (32 atoms, 40 k-points, 320-point k-mesh for the density of states): 12 min on 16 vCPUs (AMD EPYC).", "Together these used 10 vCPU-hours."]}}